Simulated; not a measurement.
{"formula": "TlInTe2", "space_group": "I4/mcm", "property": "relaxed structure and ground state", "method": {"name": "LAK", "program": "VASP 6.6.1", "in_general": "The crystal is relaxed with density functional theory in VASP, a plane-wave PAW code, using LAK, a meta-GGA functional, with spin. DFT starts from a learned potential's guess (PET-MAD or PET-OMat) where that lies near the starting structure, and from the starting structure too where the guess goes far. A few collinear magnetic orders are tried wherever a moment survives, and the relaxation keeps the starting symmetry unless such an order lowers it. All this is at 0 K, for perfectly ordered crystals, without zero-point energy, spin–orbit coupling, a Hubbard U or long-range dispersion forces. VASP gives the energies, forces and stresses, and our own optimiser moves the atoms and the cell, with the stress corrected for the finite cutoff.", "caveats": ["Spin–orbit coupling, which is left out, may narrow this gap. In our tests on 202 insulators with thallium, pooled over methods from PBE and r²SCAN to hybrids and G₀W₀, it took 0.15 eV off the gap in the median, and up to 1.0."]}, "values": {"volume_Å3_per_atom": 37.62, "density_g_per_cm3": 6.34, "formation_energy_eV_per_atom": -0.526, "band_gap_eV": 1.38, "least_direct_gap_eV": 1.38, "magnetic_order": "none"}, "structure": {"cell": {"a": 8.979, "c": 7.465}, "sites": [["Tl", "4a", 0, 0, 0.25], ["In", "4b", 0, 0.5, 0.25], ["Te", "8h", 0.1721, 0.6721, 0]], "relaxed_in": "LAK", "starting_structure": "a measured one from the Crystallography Open Database", "before_relaxation": {"space_group": "I4/mcm", "cell": {"a": 8.478, "c": 7.185}, "sites": [["Tl", "4a", 0, 0, 0.25], ["In", "4b", 0, 0.5, 0.25], ["Te", "8h", 0.18, 0.68, 0]]}}, "measured": ["Measured at an unlisted temperature: a = 8.478 Å and c = 7.185 Å (Banys et al., Materials Letters 9, 269, 1990; COD 1537729). The relaxed volume is 16.5% larger. In the measured cell, the relaxed fractional coordinates put every atom within 0.10 Å of its measured place."], "notes_on_the_results": {"notes": ["Relaxed TlInTe₂: space group I4/mcm, 8 atoms in the primitive cell, 37.62 Å³ per atom, 6.34 g/cm³", "Neighbours: Tl has 2 Tl at 3.73 Å (180° apart). In has 4 Te at 2.87 Å [InTe₄ tetrahedron, angles 99 to 115°]. Te has 2 In at 2.87 Å (81° apart). The shortest In–In distance is 3.73 Å.", "The strongest bonds, judged by their lengths, form chains, and the shortest contact between those is Tl–Te at 3.81 Å.", "Formation energy: −0.526 eV per atom, from hcp Tl (space group P6_3/mmc), tetragonal In (space group I4/mmm) and trigonal Te (space group P3_121).", "Magnetism: no moments survive from a start with parallel spins.", "Band gap (LAK): 1.38 eV, direct, at the zone-boundary point k = (1, 0, 0). Spin–orbit coupling, which is left out, may narrow this gap. In our tests on 202 insulators with thallium, pooled over methods from PBE and r²SCAN to hybrids and G₀W₀, it took 0.15 eV off the gap in the median, and up to 1.0. Here k is in the reciprocal axes of the conventional cell."]}, "run_times": {"this_calculation": ["VASP, LAK single point (8 atoms, 3×3×3 k-mesh, spin-polarised, light settings): 2.0 min on 4 vCPUs (Intel Xeon).", "The learned potential PET-OMat, finite-difference Hessian to precondition DFT's relaxation, 2 runs (8 atoms): 8 to 10 s each on 4 vCPUs (AMD EPYC).", "VASP, LAK relaxation (8 atoms, 3×3×3 k-mesh, 5 steps): 6.8 min on 4 vCPUs (Intel Xeon).", "VASP, LAK relaxation (8 atoms, 4×4×4 k-mesh, 3 steps): 3.1 min on 16 vCPUs (Intel Xeon).", "VASP, LAK single point with band energies (8 atoms, 3×3×3 k-mesh, bands at 47 k-points): 7.4 min on 4 vCPUs (Intel Xeon).", "Together these used 1.9 vCPU-hours."]}}